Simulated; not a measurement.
{"formula": "CeBeH5", "space_group": "Imm2", "property": "magnetic moments under pressure", "method": {"name": "r²SCAN, from cells of slightly less and more volume with the shape and atoms relaxed, at 0 K", "program": "dft", "known_error": "In our tests of r²SCAN on three strongly magnetic metals, the net moment's fall with pressure was within 12% of the measured one in two of them, but three times too small in YFe₂, and in 29 crystals whose d ln m/d ln V was 1 or more, another meta-GGA found no magnetic order in half, and typically differed by a factor of two in the rest."}, "notes": ["The remaining notes are on the crystal's structure and ground state.", "r²SCAN leaves the 4f electron of trivalent Ce at the Fermi level, which can make an insulator a metal. A partly filled 4f shell has several states in r²SCAN, and a calculation can end in one that is up to 0.1 eV per atom above the lowest.", "r²SCAN can give a metal moments that are too large, or that the real one lacks, and can choose the wrong order."], "caution": "Some of these results are doubtful; see the notes after them.", "structure": {"cell": {"a": 4.664, "b": 6.418, "c": 3.823}, "sites": [["Ce", "2a", 0, 0, 0], ["Be", "2b", 0, 0.5, 0.0487], ["H", "2b", 0, 0.5, 0.4361], ["H", "8e", 0.2388, 0.3397, 0.9919]], "relaxed_in": "r²SCAN", "starting_structure": "a guess, made by putting other elements into another crystal's structure, and relaxing or resizing it with learned potentials"}, "values": {"log_moment_slope_with_log_volume": 0.13, "hydrostatic_bulk_modulus_GPa": 69.3}, "ground_state": {"method": "r²SCAN", "program": "dft", "energy_above_hull_meV_per_atom": 3, "magnetic_order": "ferromagnetic", "kind_of_order_is_decided_in_this_method": false}, "notes_on_the_results": {"notes": ["With 2% less and more volume (steps of 0.02 in ln V), and the shape and atoms relaxed, in the same magnetic order, the pressure changes by +1.44 and −1.33 GPa, which is a bulk modulus of 69.3 GPa. Each 1% of volume changes a by 0.24%, b by 0.32% and c by 0.44%.", "The integral of the spin density's size, which is 0.16 μB per atom, changes by −0.26% when squeezed and by +0.27% when stretched, so d ln m/d ln V is 0.13. The net moment doesn't change.", "Its elastic constants didn't settle whether the structure is mechanically stable, and these results are for it with its symmetry kept.", "The remaining notes are on the crystal's structure and ground state.", "The magnetic order is undecided, since the lowest states are too close to rank with confidence."]}, "run_times": {"this_property": ["r²SCAN relaxation in a fixed cell, 6 runs (7 atoms, 1,536 k-points, spin-polarised): from 35 s (1 step) to 79 s (4 steps) on 16 vCPUs, summing to 5.5 min."]}}